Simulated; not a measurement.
{"formula": "Na2BaZnSb2", "space_group": "Pmc2_1", "property": "Mössbauer parameters", "of": {"nucleus": "121Sb"}, "method": {"name": "r²SCAN+rVV10", "program": "dft", "known_error": "In our tests its isomer shifts missed 16 measured ones by 0.5 mm/s on average, and its quadrupole couplings missed 83 measured ones of various elements, three of them Sb's, by 10% in the median."}, "notes": ["The parameters are for atoms at rest. Velocities are for the γ ray of 37.13 keV. The coupling is eQVzz, for the ground level's tabulated quadrupole moment Q of −543 mb (Stone, IAEA, INDC(NDS)-0833, 2021). A site's number counts its element's sites in the structure's order.", "The isomer shift is against InSb, from the density at the nucleus by a straight line that is fitted to the measured shifts of 16 sites. In our tests that line put InSb itself at +0.47 mm/s, and not at zero. How well it ranks similar crystals hasn't been tested.", "Spin–orbit coupling is left out, which can move the gradients at and beside Sb. In our tests it moved some heavy elements' by next to nothing, and Bi's in Bi₂Se₃ by over half.", "Where the asymmetry is near 1, the signs and Vzz's axis say little.", "The remaining notes are on the crystal's structure and ground state.", "The ground state's two gaps alone don't show whether spin–orbit coupling has inverted the bands.", "With spin–orbit coupling a gap in r²SCAN+rVV10 is usually too narrow, unless the bands are inverted, so it needn't be nearer the real one than the gap without."], "caution": "Some of these results are doubtful; see the notes after them.", "structure": {"cell": {"a": 4.785, "b": 8.752, "c": 8.418}, "sites": [["Na", "2a", 0, 0.1576, 0], ["Na", "2b", 0.5, 0.0598, 0.3149], ["Ba", "2a", 0, 0.4373, 0.3525], ["Zn", "2b", 0.5, 0.3204, 0.6992], ["Sb", "2a", 0, 0.1648, 0.6386], ["Sb", "2b", 0.5, 0.3707, 0.0637]], "relaxed_in": "r²SCAN+rVV10", "starting_structure": "a calculated one from the Alexandria database"}, "values": {"sites": {"Sb1": {"isomer_shift_mm_per_s": 0.86, "quadrupole_coupling_mm_per_s": 8.96, "Vzz_1e21_V_per_m2": 20.4, "asymmetry": 0.98}, "Sb2": {"isomer_shift_mm_per_s": 0.84, "quadrupole_coupling_mm_per_s": 11.03, "Vzz_1e21_V_per_m2": -25.2, "asymmetry": 0.73, "Vzz_axis": "along a"}}, "mean_isomer_shift_mm_per_s": 0.85}, "ground_state": {"method": "r²SCAN+rVV10", "program": "dft", "energy_above_hull_meV_per_atom": 33, "magnetic_order": "none"}, "notes_on_the_results": {"notes": ["At Sb1 the asymmetry is so near 1 that the quadrupole coupling and Vzz have no sign.", "By Löwdin's projections, Sb1's valence shell holds 1.71 s and 4.47 p electrons, of which the p orbital along the axis of Vzz holds 1.58 electrons, and the two across it 1.44 each on average; Sb2's valence shell holds 1.60 s and 4.24 p electrons, of which the p orbital along the axis of Vzz holds 1.48 electrons, and the two across it 1.38 each on average. These counts move charge from anions to cations, so they compare only between sites with like neighbours, and to about 0.03 electron. In our tests an imbalance of under 0.2 electron followed the gradient poorly. In a few test crystals an s electron was worth about −19 mm/s of shift, and a p electron +1.", "The remaining notes are on the crystal's structure and ground state.", "In r²SCAN+rVV10, a gap as narrow as this crystal's is often half the real one, or less."]}, "run_times": {"this_property": ["r²SCAN+rVV10 single point with electric field gradients (12 atoms, 108 k-points): 43 s on 4 vCPUs (Intel Xeon).", "r²SCAN+rVV10 single point (12 atoms, 108 k-points): 59 s on 4 vCPUs (Intel Xeon).", "Together these used 6.8 vCPU-minutes."]}}